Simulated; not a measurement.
{"formula": "ThOS", "space_group": "P4/nmm", "property": "the gap in a hybrid whose exact exchange follows the crystal's screening at every distance", "method": {"name": "a range-separated dielectric-dependent hybrid, starting from the crystal as relaxed in r²SCAN", "program": "dft", "run_in": "DD-RSH-CAM with spin–orbit coupling", "in_general": "DD-RSH-CAM (Chen et al., 2018, Phys. Rev. Materials 2, 073803) has full exact exchange at short range, and at long range a share 1/ε∞, by r²SCAN. Elements beyond Ni bring spin–orbit coupling, except beside some lanthanides. Zero-point motion is omitted. On 37 semiconductors without O or Cu, at measured cells, its mean error was 0.16 eV, and plain HSE06's 0.22. Many oxides' gaps are 0.5 to 1 eV too wide. The DFT code gives the permittivity, the screening and the levels. Our own scripts fit the range, and find the band edges, taking levels between the k-mesh's points from a like hybrid of shorter range.", "caveats": ["Where a band edge is made of f levels, DD-RSH-CAM's gap can be far too wide. In our tests of CeO₂ and ThO₂, whose f shells are empty, it is 5.0 and 7.3 eV, where HSE06 gives 3.6 and 6.1."]}, "notes": ["The DFT code calculated the crystal as relaxed in r²SCAN, with no atom moved, and made its orbitals self-consistent in the dielectric-dependent hybrid DD-RSH-CAM. Here its share of exact exchange falls from 100% at short range to 14.9% at long range, and the rest is PBE's. The share is half way down when two electrons are 0.34 Å apart.", "Where a band edge is made of f levels, DD-RSH-CAM's gap can be far too wide. In our tests of CeO₂ and ThO₂, whose f shells are empty, it is 5.0 and 7.3 eV, where HSE06 gives 3.6 and 6.1."], "values": {"band_gap_by_DD-RSH-CAM_in_eV": 2.17, "excess_of_the_least_direct_gap_over_the_band_gap_by_DD-RSH-CAM_in_eV": 0, "electronic_permittivity_by_r²SCAN": 6.7, "inverse_range_of_the_screening_in_Å⁻¹": 1.41}, "structure": {"origin_choice": 2, "cell": {"a": 3.977, "c": 6.772}, "sites": [["Th", "2c", 0.25, 0.25, 0.1995], ["O", "2a", 0.75, 0.25, 0], ["S", "2c", 0.25, 0.25, 0.6393]], "relaxed_in": "r²SCAN", "starting_structure": "a measured one from the Crystallography Open Database"}, "notes_on_the_results": {"notes": ["The share at long range is the inverse of the electronic permittivity, which by perturbation theory in r²SCAN is 6.70, the mean of the principal values 6.42, 6.84 and 6.84.", "The inverse range, μ = 1.41 Å⁻¹, is fitted to the screening, as calculated at 432 wavevectors in the random-phase approximation on r²SCAN's bands.", "Band gap in DD-RSH-CAM, with spin–orbit coupling: 2.17 eV, direct, at Γ. Without the coupling the band gap is 2.31 eV."]}, "run_times": {"this_calculation": ["r²SCAN DFPT permittivity and Born charges with their ground state (6 atoms, 128 k-points, further k-points of its own for the field's response): 68 s on 4 vCPUs (Intel Xeon).", "RPA@r²SCAN dielectric matrix at one q-point with its ground state (6 atoms, 4 k-points, 961 empty bands, 150 eV screening cutoff): 5 s on 16 vCPUs (AMD EPYC).", "DD-RSH-CAM single point (6 atoms, 108 k-points): 20 s on 16 vCPUs (Intel Xeon).", "DD-RSH-CAM+SOC single point (6 atoms, 108 k-points): 58 s on 16 vCPUs (AMD EPYC).", "Together these used 27 vCPU-minutes."]}}